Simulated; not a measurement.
{"formula": "SrMn2AsP", "space_group": "I4mm", "property": "magnetocrystalline anisotropy and orbital moments", "method": {"name": "r²SCAN with spin–orbit coupling, in the projected form, by second variation, without the spins' canting", "program": "dft", "known_error": "On insulators with first-row d³ or high-spin d⁵ ions in our tests, it missed the measured anisotropy by up to 0.35 meV per magnetic atom. On eight of those in the DFT code, second variation missed by up to 0.13 meV, which was half of that crystal's measured value, and gave the wrong sign for one with a tiny anisotropy. r²SCAN has no unique form for spins that can tilt. On 60 random magnets with small cells, in the DFT code but with older PAW data and coarser k-meshes, the spin–orbit part in its multicollinear form, which we trust less, differed from the projected form's by a median of 21%, and had the other sign for 6."}, "notes": ["In the calculated order, spins are opposed in all of the Mn–Mn pairs at 2.85 Å and in none at 4.03 Å. The real crystal's pattern can be another.", "The anisotropy is for 0 K, and includes the dipolar energy. We haven't tested the orbital moments against measurements.", "The remaining notes are on the crystal's structure and ground state.", "r²SCAN can choose the wrong magnetic order, or give one to a crystal that really has none."], "caution": "Some of these results are doubtful; see the notes after them.", "structure": {"cell": {"a": 4.025, "c": 12.824}, "sites": [["Sr", "2a", 0, 0, 0], ["Mn", "4b", 0, 0.5, 0.2427], ["As", "2a", 0, 0, 0.3618], ["P", "2a", 0, 0, 0.6361]], "relaxed_in": "r²SCAN", "starting_structure": "a calculated one from the Open Quantum Materials Database"}, "values": {"anisotropy_constant_MJ_per_m3": 0.42, "anisotropy_energy_meV_per_magnetic_atom": 0.14, "easy_axis": "c", "direction_is_clear_of_the_known_error": false, "orbital_moments_μB": {"spins along c": {"Mn": 0.013}, "spins along a": {"Mn": 0.012}}}, "ground_state": {"method": "r²SCAN", "program": "dft", "energy_above_hull_meV_per_atom": 6, "magnetic_order": "antiferromagnetic"}, "notes_on_the_results": {"notes": ["Spin–orbit coupling is added to the collinear state by second variation. In r²SCAN the spin moments within atomic spheres are Mn ±3.74 μB. Without spin–orbit coupling, and on a rough k-mesh, the gap is about 0.6 eV.", "The easy axis comes out as c. Spins at right angles to it, along a, cost 0.136 meV per magnetic atom more, so K = 0.42 MJ/m³, to within about 0.01 from the k-points and their smearing. In our tests on insulators semilocal functionals have missed by as much as this K, so which direction is easiest is in some doubt.", "In meV per magnetic atom, the energy along a less that along c is made of +0.066 from spin–orbit coupling in second variation and +0.070 from the dipolar fields between the atoms (without a sample's shape). Half the change in each element's spin–orbit energy is Sr −0.004, Mn +0.053, As +0.015, P +0.002. That splits what two elements cause together equally between them, and would add up to the first part if second order were exact.", "Orbital moments are means over a site's atoms, projected on orthogonalised (Löwdin) atomic orbitals, in second variation, and positive where parallel to the atom's spin.", "The dipolar part is summed over the spin density of the run without spin–orbit coupling. It leaves out each atom's field on itself, taking an atom to be all the points that lie nearest to it. With touching spheres as the atoms, it would be +0.073 meV per magnetic atom, in place of +0.070.", "In its projected form, r²SCAN sees the spin density only along the direction that is being tested, so a tilt of the spins away from that direction has no exchange field. Symmetry lets the spins cant when they lie along some of these directions. The projected form leaves out the energy of that canting, which can exceed the whole anisotropy, and reverse its sign. Second variation in the multicollinear form, which includes canting but can also give an ion a false anisotropy, above all one of spin ½, would make the whole energy along a less that along c +0.134 meV per magnetic atom, in place of +0.136.", "The finest k-mesh has 3,969 points, with a smearing of 0.05 eV. The directions are compared by their free energies at that smearing. The PAW data and the cutoff, of 528 eV, are the defaults of the DFT code.", "The remaining notes are on the crystal's structure and ground state.", "Without a U, the gap in r²SCAN of a compound with moments on an open d shell can be several times too narrow."]}, "run_times": {"this_property": ["r²SCAN single point (5 atoms, 147 k-points, spin-polarised): 26 s on 4 vCPUs (Intel Xeon).", "NumPy and SciPy, dipolar sum over the spin density: 4 s on 4 vCPUs (Intel Xeon).", "r²SCAN single point with force-theorem magnetic anisotropy, continued from the converged state, 3 runs (5 atoms, 147 k-points, spin-polarised): from 3.0 min (1,176-point k-mesh for the non-self-consistent bands) to 5.9 min (3,969-point k-mesh for the non-self-consistent bands) on 4 vCPUs (Intel Xeon), summing to 12 min.", "Together these used 50 vCPU-minutes."]}}